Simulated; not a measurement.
{"formula": "SrTeO3·H2O", "space_group": "P2_1/c", "property": "phonon spectrum", "method": {"name": "harmonic phonons by finite displacements in r²SCAN+rVV10", "program": "The DFT code for the forces and phonopy 4.13 for the interpolation, with our own scripts for the force constants and sums", "known_error": "In our tests of r²SCAN on insulators without moments, the highest optical frequency at Γ, without any longitudinal shift, was typically 1.3% from the measured one (91 crystals) and the entropy at 298 K 1.2% (62), with nine in ten within about 6 and 4%, but one soft polar mode was 30% too low."}, "notes": ["The force constants are from frozen waves at 8 distinct wavevectors, on a superlattice that is at least 14 Å across.", "The LO–TO splitting is from Born charges and ε∞ found by perturbation theory with r²SCAN.", "The optical frequencies at Γ are without the shift of the longitudinal modes.", "The sums over the modes are given whether or not the crystal survives to each temperature, and leave out anharmonicity and thermal expansion.", "An instability between the calculated wavevectors could be missed, as could a weak one to a uniform strain.", "The Debye temperature is that of a Debye spectrum with the same mean frequency, and can lie far from the usual one, which rests on the sound waves.", "The dispersion's lines are in the reciprocal axes of the conventional cell, and run from Γ up to the wave that doubles the primitive cell. A point with * is interpolated, which is least sure for the lowest branches, and can make a real mode imaginary. At ζ = 0 the longitudinal modes have their shift for that direction. Only the lowest and the highest modes are listed, and … stands for the rest.", "Wavevectors q are in the reciprocal axes of the conventional cell.", "The values leave out spin–orbit coupling.", "The remaining notes are on the crystal's structure and ground state.", "The gap in r²SCAN+rVV10 is typically 20 to 30% too narrow, by our tests."], "values": {"has_imaginary_modes": false, "highest_frequency_cm-1": 3301, "optical_frequencies_at_gamma_cm-1": [44, 62, 68, 74, 75, 88, 92, 95, 99, 103, 104, 109, 110, 110, 114, 125, 126, 128, 137, 142, 147, 152, 154, 161, 166, 170, 173, 184, 188, 195, 195, 200, 208, 211, 211, 217, 225, 238, 247, 249, 255, 287, 294, 315, 319, 320, 328, 333, 333, 364, 366, 367, 382, 390, 405, 414, 421, 671, 672, 679, 680, 689, 689, 711, 721, 732, 740, 744, 757, 774, 779, 781, 781, 813, 835, 844, 858, 909, 911, 914, 920, 1679, 1683, 1684, 1691, 3101, 3103, 3116, 3117, 3226, 3229, 3238, 3249], "highest_longitudinal_frequency_at_gamma_cm-1": 3301, "frequencies_at_zone_boundary_cm-1": {"q = (1/2, 0, 0)": [20, 38, 56, 58, 62, 80, 81, 84, 93, 95, 96, 101, 104, 108, 110, 111, 112, 115, 121, 124, 129, 130, 132, 140, 142, 150, 166, 168, 176, 181, 183, 185, 187, 192, 202, 210, 212, 214, 219, 224, 251, 252, 255, 260, 285, 292, 300, 308, 325, 333, 333, 345, 367, 367, 376, 391, 406, 408, 414, 420, 672, 675, 676, 681, 696, 698, 708, 713, 746, 747, 749, 759, 774, 778, 781, 787, 815, 835, 844, 858, 910, 913, 916, 917, 1682, 1682, 1684, 1688, 3103, 3108, 3118, 3118, 3227, 3229, 3234, 3299], "q = (0, 1/2, 0)": [36, 36, 51, 51, 61, 61, 84, 84, 92, 92, 99, 99, 105, 105, 108, 108, 110, 110, 123, 123, 134, 134, 139, 139, 157, 157, 166, 166, 171, 171, 187, 187, 200, 200, 203, 203, 208, 208, 225, 225, 249, 249, 260, 260, 290, 290, 315, 315, 322, 322, 339, 339, 365, 365, 375, 375, 396, 396, 424, 424, 678, 678, 682, 682, 703, 703, 713, 713, 736, 736, 754, 754, 778, 778, 783, 783, 831, 831, 852, 852, 911, 911, 925, 925, 1680, 1680, 1688, 1688, 3108, 3108, 3111, 3111, 3231, 3231, 3238, 3238], "q = (0, 0, 1/2)": [38, 38, 51, 51, 69, 69, 80, 80, 85, 85, 95, 95, 105, 105, 109, 109, 113, 113, 119, 119, 130, 130, 150, 150, 153, 153, 168, 168, 170, 170, 184, 184, 192, 192, 199, 199, 219, 219, 228, 228, 238, 238, 252, 252, 289, 289, 320, 320, 326, 326, 336, 336, 370, 370, 387, 387, 393, 393, 420, 420, 672, 672, 688, 688, 692, 692, 735, 735, 739, 739, 757, 757, 776, 776, 782, 782, 821, 821, 856, 856, 910, 910, 918, 918, 1683, 1683, 1688, 1688, 3107, 3107, 3125, 3125, 3227, 3227, 3252, 3252], "q = (1/2, 0, 1/2)": [38, 38, 48, 48, 63, 63, 70, 70, 92, 92, 98, 98, 103, 103, 107, 107, 112, 112, 119, 119, 142, 142, 148, 148, 154, 154, 165, 165, 173, 173, 184, 184, 192, 192, 198, 198, 213, 213, 229, 229, 237, 237, 258, 258, 286, 286, 310, 310, 329, 329, 338, 338, 380, 380, 386, 386, 389, 389, 423, 423, 674, 674, 688, 688, 698, 698, 711, 711, 746, 746, 759, 759, 772, 772, 786, 786, 821, 821, 855, 855, 909, 909, 919, 919, 1683, 1683, 1686, 1686, 3102, 3102, 3136, 3136, 3227, 3227, 3249, 3249], "q = (0, 1/2, 1/2)": [42, 42, 66, 66, 78, 78, 80, 80, 91, 91, 93, 93, 107, 107, 108, 108, 110, 110, 122, 122, 128, 128, 136, 136, 155, 155, 162, 162, 170, 170, 187, 187, 196, 196, 202, 202, 217, 217, 228, 228, 247, 247, 255, 255, 288, 288, 312, 312, 327, 327, 336, 336, 372, 372, 382, 382, 391, 391, 424, 424, 678, 678, 682, 682, 690, 690, 728, 728, 743, 743, 752, 752, 779, 779, 780, 780, 827, 827, 854, 854, 914, 914, 918, 918, 1683, 1683, 1686, 1686, 3106, 3106, 3118, 3118, 3233, 3233, 3238, 3238], "q = (1/2, 1/2, 1/2)": [51, 51, 52, 52, 72, 72, 84, 84, 84, 84, 98, 98, 102, 102, 106, 106, 108, 108, 118, 118, 141, 141, 145, 145, 156, 156, 161, 161, 179, 179, 180, 180, 200, 200, 201, 201, 214, 214, 223, 223, 245, 245, 256, 256, 284, 284, 306, 306, 331, 331, 335, 335, 378, 378, 386, 386, 388, 388, 425, 425, 678, 678, 683, 683, 692, 692, 719, 719, 748, 748, 751, 751, 772, 772, 785, 785, 829, 829, 854, 854, 911, 911, 921, 921, 1683, 1683, 1685, 1685, 3103, 3103, 3126, 3126, 3234, 3234, 3237, 3237], "q = (1/2, 1/2, 0)": [54, 54, 60, 60, 77, 77, 85, 85, 89, 89, 97, 97, 103, 103, 110, 110, 113, 113, 123, 123, 125, 125, 134, 134, 156, 156, 168, 168, 178, 178, 183, 183, 193, 193, 203, 203, 209, 209, 235, 235, 242, 242, 258, 258, 289, 289, 307, 307, 325, 325, 337, 337, 366, 366, 388, 388, 399, 399, 419, 419, 674, 674, 686, 686, 698, 698, 705, 705, 747, 747, 752, 752, 771, 771, 788, 788, 830, 830, 852, 852, 912, 912, 921, 921, 1681, 1681, 1686, 1686, 3108, 3108, 3113, 3113, 3229, 3229, 3249, 3249]}, "dispersion_cm-1": {"(ζ, 0, 0)": {"ζ = 0": [0, 0, 0, 44, 62, 68, 74, 76, 88, 92, 95, 99, 103, 104, 109, 110, 113, "…", 3117, 3226, 3229, 3238, 3300], "ζ = 1/4*": [14, 25, 39, 52, 61, 73, 77, 84, 89, 93, 95, 100, 104, 105, 109, "…", 3118, 3227, 3229, 3236, 3299], "ζ = 1/2": [20, 38, 56, 58, 62, 80, 81, 84, 93, 95, 96, 101, 104, 108, 110, "…", 3118, 3118, 3227, 3229, 3234, 3299]}, "(0, ζ, 0)": {"ζ = 0": [0, 0, 0, 44, 62, 68, 74, 75, 88, 92, 95, 99, 103, 104, 110, 110, 111, "…", 3121, 3226, 3231, 3238, 3249], "ζ = 1/4*": [18, 23, 48, 49, 57, 74, 78, 83, 86, 91, 92, 96, 97, 104, 105, "…", 3118, 3227, 3233, 3235, 3246], "ζ = 1/2": [36, 36, 51, 51, 61, 61, 84, 84, 92, 92, 99, 99, 105, 105, 108, 108, 109, 109, 123, 123, 134, 134, 139, 139, 157, 157, 166, 166, 171, 171, "…", 1688, 1688, 3108, 3108, 3111, 3111, 3231, 3231, 3238, 3238]}, "(0, 0, ζ)": {"ζ = 0": [0, 0, 0, 44, 62, 68, 74, 78, 88, 92, 95, 99, 103, 104, 109, 110, 110, "…", 3130, 3226, 3229, 3238, 3266], "ζ = 1/4*": [18, 24, 45, 52, 59, 68, 74, 75, 91, 92, 96, 99, 102, 105, 106, "…", 3129, 3227, 3228, 3242, 3262], "ζ = 1/2": [38, 38, 51, 51, 69, 69, 80, 80, 85, 85, 95, 95, 105, 105, 109, 109, 113, 113, 119, 119, 130, 130, 150, 150, 153, 153, 168, 168, 170, 170, "…", 1688, 1688, 3107, 3107, 3125, 3125, 3227, 3227, 3252, 3252]}}, "density_of_states": {"bin_width_cm-1": 200, "percent_of_modes": [36, 24, 2, 17, 8, 0, 0, 0, 4, 0, 0, 0, 0, 0, 0, 4, 4]}, "mean_frequency_cm-1": 654, "mean_frequency_by_element_cm-1": {"Sr": 138, "H": 1675, "Te": 183, "O": 391}, "debye_temperature_of_the_mean_frequency_K": 1255, "widest_gap_cm-1": 1407, "branch_groups": [{"branches": 44, "range_cm-1": [0, 275], "kinetic_energy_percent": {"O": 49, "Sr": 27, "Te": 23}}, {"branches": 2, "range_cm-1": [281, 294], "kinetic_energy_percent": {"O": 89}}, {"branches": 6, "range_cm-1": [300, 346], "kinetic_energy_percent": {"O": 93}}, {"branches": 8, "range_cm-1": [364, 425], "kinetic_energy_percent": {"O": 92}}, {"branches": 12, "range_cm-1": [671, 762], "kinetic_energy_percent": {"O": 82}}, {"branches": 4, "range_cm-1": [771, 788], "kinetic_energy_percent": {"H": 81, "O": 17}}, {"branches": 4, "range_cm-1": [813, 858], "kinetic_energy_percent": {"H": 90}}, {"branches": 4, "range_cm-1": [909, 928], "kinetic_energy_percent": {"H": 94}}, {"branches": 4, "range_cm-1": [1679, 1691], "kinetic_energy_percent": {"H": 94}}, {"branches": 4, "range_cm-1": [3098, 3154], "kinetic_energy_percent": {"H": 93}}, {"branches": 4, "range_cm-1": [3226, 3301], "kinetic_energy_percent": {"H": 94}}], "zero_point_energy_meV_per_atom": 121.7, "vibrational_free_energy_meV_per_atom": {"50 K": 121, "100 K": 119, "200 K": 108, "298 K": 90, "600 K": 5, "1000 K": -157}, "vibrational_entropy_J_per_K_mol_atoms": {"50 K": 2.2, "100 K": 6.6, "200 K": 14.3, "298 K": 20.3, "600 K": 33.2, "1000 K": 44.1}, "isochoric_heat_capacity_J_per_K_mol_atoms": {"50 K": 4.1, "100 K": 8.7, "200 K": 13.6, "298 K": 16.4, "600 K": 20.3, "1000 K": 22.2}, "isochoric_specific_heat_at_298_K_J_per_g_K": 0.466, "mean_on_site_force_constant_N_per_m": {"Sr": 119, "H": 234, "Te": 528, "O": 277}, "rms_displacement_along_one_axis_at_298_K_Å": {"Sr": 0.104, "H": 0.17, "Te": 0.097, "O": 0.135}, "rms_displacement_along_one_axis_at_0_K_Å": {"Sr": 0.042, "H": 0.13, "Te": 0.037, "O": 0.069}, "rms_displacement_by_axis_at_298_K_Å": {"Sr": {"a": 0.118, "b": 0.094, "c": 0.1}, "H": {"a": 0.157, "b": 0.192, "c": 0.16}, "Te": {"a": 0.095, "b": 0.101, "c": 0.095}, "O": {"a": 0.131, "b": 0.155, "c": 0.119}}}, "structure": {"cell": {"a": 7.647, "b": 7.13, "c": 8.286, "beta": 107.27}, "sites": [["Sr", "4e", 0.1028, 0.143, 0.3361], ["H", "4e", 0.3039, 0.053, 0.709], ["H", "4e", 0.4913, 0.0817, 0.6688], ["Te", "4e", 0.2909, 0.6801, 0.5076], ["O", "4e", 0.0669, 0.6924, 0.9493], ["O", "4e", 0.2002, 0.0187, 0.8571], ["O", "4e", 0.2801, 0.5806, 0.7135], ["O", "4e", 0.357, 0.0832, 0.616]], "relaxed_in": "r²SCAN+rVV10", "starting_structure": "a calculated one from the Materials Project"}, "ground_state": {"method": "r²SCAN+rVV10", "program": "dft", "energy_above_hull_meV_per_atom": 0, "magnetic_order": "none"}, "notes_on_the_results": {"notes": ["The zone's boundary is listed only where a wave doubles the cell. The softest mode there has 45% of its kinetic energy on Te, 30% on Sr and 24% on O, and moves the atoms mostly along b."]}, "run_times": {"this_property": ["r²SCAN+rVV10 single point, 217 runs: from 10 s (32 atoms, 32 k-points) to 28 s (64 atoms, 16 k-points) on 16 vCPUs (AMD EPYC), summing to 69 min.", "r²SCAN DFPT permittivity and Born charges with their ground state (32 atoms, 24 k-points, further k-points of its own for the field's response): 25 s on 16 vCPUs (AMD EPYC).", "phonopy, phonon spectrum and thermal properties from given force constants (32 atoms): 10 s on 4 vCPUs (AMD EPYC).", "phonopy, phonon density of states from given force constants (32 atoms): 4 s on 4 vCPUs (AMD EPYC).", "phonopy, phonon dispersion from given force constants (32 atoms): 2 s on 4 vCPUs (AMD EPYC).", "Together these used 19 vCPU-hours."]}}